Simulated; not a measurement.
{"formula": "Y5ScMg4", "space_group": "P4/mmm", "property": "magnetic moments under pressure", "method": {"name": "r²SCAN, from cells of slightly less and more volume with the shape and atoms relaxed, at 0 K", "program": "dft", "known_error": "In our tests of r²SCAN on three strongly magnetic metals, the net moment's fall with pressure was within 12% of the measured one in two of them, but three times too small in YFe₂, and in 29 crystals whose d ln m/d ln V was 1 or more, another meta-GGA found no magnetic order in half, and typically differed by a factor of two in the rest."}, "notes": ["The remaining notes are on the crystal's structure and ground state.", "r²SCAN can give a metal moments that are too large, or that the real one lacks, and can choose the wrong order."], "structure": {"cell": {"a": 3.753, "c": 19.921}, "sites": [["Y", "1a", 0, 0, 0], ["Y", "2g", 0, 0, 0.1957], ["Y", "2g", 0, 0, 0.3947], ["Sc", "1d", 0.5, 0.5, 0.5], ["Mg", "2h", 0.5, 0.5, 0.0982], ["Mg", "2h", 0.5, 0.5, 0.2949]], "relaxed_in": "r²SCAN", "starting_structure": "a calculated one from the Alexandria database"}, "values": {"log_moment_slope_with_log_volume": 1.73, "hydrostatic_bulk_modulus_GPa": 43.6}, "ground_state": {"method": "r²SCAN", "program": "dft", "energy_above_hull_meV_per_atom": 21, "magnetic_order": "antiferromagnetic"}, "notes_on_the_results": {"notes": ["With 2% less and more volume (steps of 0.02 in ln V), and the shape and atoms relaxed, in the same magnetic order, the pressure changes by +0.90 and −0.84 GPa, which is a bulk modulus of 43.6 GPa. Each 1% of volume changes a by 0.34% and c by 0.32%.", "The integral of the spin density's size, which is 0.22 μB per atom, changes by −3.17% when squeezed and by +3.77% when stretched, so d ln m/d ln V is 1.73."]}, "run_times": {"this_property": ["r²SCAN relaxation in a fixed cell, 7 runs (20 atoms, 196 k-points, spin-polarised): from 78 s (1 step) to 2.3 min (3 steps) on 16 vCPUs (AMD EPYC), summing to 13 min."]}}